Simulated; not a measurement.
{"formula": "Rb2Li3GaO4", "space_group": "Ibam", "property": "relaxed structure and formation energy", "method": {"name": "r²SCAN", "program": "dft", "known_error": "On oxides and halides in our tests, it missed measured formation enthalpies by 0.07 eV per atom and volumes by 1% on average. Its competing phases and elements may have used any of our builds. Put on one zero, their energies agreed within 0.13 meV per atom in nine of ten, but about one magnetic run in fifty ended in another state."}, "notes": ["A learned potential took the relaxation's first steps, and DFT finished it. No distortion of lower symmetry was looked for, except any that an order of spins or orbitals brings, so the crystal may be unstable against one.", "The hull is built from a list of measured and predicted phases of these elements, in the same method. Most of those were relaxed by a learned potential and then loosely by DFT, which in a few left the potential's cell as it was.", "A label such as Li1 counts that element's sites, in the structure's order.", "The formation energy is relative to bcc Rb, bcc Li, α-Ga and O₂ molecules.", "Our list of phases has no other structure of this formula, so none was compared.", "The relaxed crystal is itself among the listed phases, one from the Materials Project.", "The gap in r²SCAN is typically 20 to 30% too narrow, by our tests."], "values": {"formation_energy_eV_per_atom": -1.933, "energy_above_hull_meV_per_atom": 0, "cohesive_energy_eV_per_atom": 3.98, "band_gap_eV": 4.39, "gap_is_direct": false, "least_direct_gap_eV": 4.51, "density_g_per_cm3": 4.0, "volume_Å3_per_atom": 13.52, "magnetic_order": "none", "dimensions_of_bonding": 3, "is_polar": false, "nearest_neighbours_Å": {"Ga–O": 1.87, "Li–O": 1.96, "Rb–O": 3.1}, "neighbours": {"Rb": "8 O at 3.10 to 3.13 Å [RbO₈ cube]", "Li1": "4 O at 1.96 Å [LiO₄ tetrahedron, angles 97 to 125°]", "Li2": "4 O (2 at 1.97 and 2 at 2.01 Å) [LiO₄ tetrahedron, angles 94 to 125°]", "Ga": "4 O at 1.87 Å [GaO₄ tetrahedron, angles 104 to 122°]", "O": "1 Ga at 1.87 Å, 3 Li (1 at 1.96, 1 at 1.97 and 1 at 2.01 Å) and 4 Rb at 3.10 to 3.13 Å"}, "shortest_distances_of_other_pairs_Å": {"Li–Li": 2.33, "Li–Ga": 2.45, "Rb–Li": 3.25, "Rb–Ga": 3.37, "Rb–Rb": 3.39}, "lowest_mixture_of_other_formulas": [{"formula": "Rb3GaO3", "space_group": "C2/m", "share_of_atoms": 0.467, "formation_energy_eV_per_atom": -1.721, "structure_is_from": "the Materials Project"}, {"formula": "Li5GaO4", "space_group": "Pbca", "share_of_atoms": 0.333, "formation_energy_eV_per_atom": -2.101, "structure_is_from": "the Materials Project"}, {"formula": "Li2O", "space_group": "Fm-3m", "share_of_atoms": 0.2, "formation_energy_eV_per_atom": -1.982, "structure_is_from": "the Materials Project"}], "energy_above_that_mixture_meV_per_atom": -33}, "structure": {"cell": {"a": 4.891, "b": 9.716, "c": 11.381}, "sites": [["Rb", "8j", 0.2327, 0.1295, 0], ["Li", "4a", 0, 0, 0.25], ["Li", "8g", 0, 0.2399, 0.25], ["Ga", "4b", 0.5, 0, 0.25], ["O", "16k", 0.2348, 0.3811, 0.17]], "relaxed_in": "r²SCAN", "before_relaxation": {"source": "a calculated one from the Materials Project", "space_group": "Ibam", "cell": {"a": 4.988, "b": 9.91, "c": 11.647}, "sites": [["Rb", "8j", 0.2372, 0.1281, 0], ["Li", "4a", 0, 0, 0.25], ["Li", "8g", 0, 0.24, 0.25], ["Ga", "4b", 0.5, 0, 0.25], ["O", "16k", 0.2334, 0.3817, 0.1707]]}}, "notes_on_the_results": {"notes": ["Through its 4 O, Li1 shares edges with 2 Li and 2 Ga, and corners with 4 Li (Li–O–Li 125°). Through its 4 O, Li2 shares edges with 3 Li and 1 Ga, and corners with 2 Li (Li–O–Li 125°) and 2 Ga. Through its 4 O, Ga shares edges with 4 Li, and corners with 4 Li. That count leaves out Rb.", "No moments survive from a start with parallel spins.", "The band gap is indirect, from the zone-boundary point k = (0, 0, 1) to Γ. The least direct gap lies at Γ. Here k is in the reciprocal axes of the conventional cell."]}, "run_times": {"relaxation_and_ground_state": ["The learned potential PET-MAD, first guess at the structure, which DFT may not use (20 atoms): 15 s on 4 vCPUs (AMD EPYC).", "r²SCAN single point, 2 runs (20 atoms): 11 s (144 k-points) and 26 s (45 k-points, spin-polarised) on 4 vCPUs.", "r²SCAN relaxation (20 atoms, 45 k-points, 7 steps): 7 s on 16 vCPUs (AMD EPYC).", "r²SCAN single point with band energies (20 atoms, 45 k-points, bands at 71 k-points): 5 s on 16 vCPUs (AMD EPYC).", "r²SCAN single point with band energies (20 atoms, 45 k-points, bands at 15 k-points): 7 s on 4 vCPUs (AMD EPYC).", "Together these used 7.1 vCPU-minutes."]}}